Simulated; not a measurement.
{"formula": "K2PuHfO6", "space_group": "Fm-3m", "property": "relaxed structure and formation energy", "method": {"name": "r²SCAN", "program": "dft", "known_error": "On compounds of Pa to Cm in our tests, with or without rVV10, it missed over 50 measured formation enthalpies by 0.07 to 0.08 eV per atom and 147 volumes by 2.2% on average."}, "notes": ["A learned potential took the relaxation's first steps, and DFT finished it. No distortion of lower symmetry was looked for, except any that an order of spins or orbitals brings, so the crystal may be unstable against one.", "The hull is built from a list of measured and predicted phases of these elements, in the same method. Most of those were relaxed by a learned potential and then loosely by DFT, which in a few left the potential's cell as it was.", "In our tests the cohesive energies of 22 transition metals missed by 0.4 eV per atom on average, and a compound carries its elements' errors in proportion.", "In our tests the cohesive energies of Th to Cm missed by up to 1 eV per atom.", "The density takes Pu's mass number as 244.", "Our list of phases has no other structure of this formula, so none was compared.", "A partly filled 5f shell has several states in r²SCAN, and a calculation can end in one that is up to 0.1 eV per atom above the lowest, with another gap and another ranking of the magnetic orders.", "The moments on plutonium are the spins alone, without the orbital moment, which opposes the spin and is usually as large or larger. The real moments on plutonium, and their order, may be quite different, or they may vanish.", "Plutonium has no stable isotope, so this crystal is radioactive.", "Its gap is called direct or indirect in the zone of the magnetic cell, which is twice as large as the crystal's primitive cell and folds its bands. r²SCAN puts the filled 5f levels of plutonium too high and the empty ones too low, so the real gap may be much wider than r²SCAN's, as it was by 1.5 to 2 eV in our tests of three dioxides.", "r²SCAN can choose the wrong magnetic order, or give one to a crystal that really has none."], "caution": "Some of these results are doubtful; see the notes after them.", "structure": {"cell": {"a": 8.299}, "sites": [["K", "8c", 0.25, 0.25, 0.25], ["Pu", "4a", 0, 0, 0], ["Hf", "4b", 0.5, 0.5, 0.5], ["O", "24e", 0.2492, 0, 0]], "relaxed_in": "r²SCAN", "before_relaxation": {"source": "a calculated one from the Alexandria database", "space_group": "Fm-3m", "cell": {"a": 8.362}, "sites": [["K", "8c", 0.25, 0.25, 0.25], ["Pu", "4a", 0, 0, 0], ["Hf", "4b", 0.5, 0.5, 0.5], ["O", "24e", 0.2495, 0, 0]]}}, "values": {"formation_energy_eV_per_atom": -2.847, "energy_above_hull_meV_per_atom": 27, "cohesive_energy_eV_per_atom": 5.68, "band_gap_eV": 0.59, "gap_is_direct": false, "least_direct_gap_eV": 0.64, "density_g_per_cm3": 6.93, "volume_Å3_per_atom": 14.29, "magnetic_order": "antiferromagnetic", "kind_of_order_is_decided_in_this_method": true, "net_moment_μB_per_formula_unit": 0.0, "dimensions_of_bonding": 3, "is_polar": false, "nearest_neighbours_Å": {"Pu–O": 2.07, "Hf–O": 2.08, "K–O": 2.93}, "neighbours": {"K": "12 O at 2.93 Å [KO₁₂ cuboctahedron]", "Pu": "6 O at 2.07 Å [PuO₆ octahedron]", "Hf": "6 O at 2.08 Å [HfO₆ octahedron]", "O": "1 Pu at 2.07 Å, 1 Hf at 2.08 Å and 4 K at 2.93 Å"}, "shortest_distances_of_other_pairs_Å": {"K–Pu": 3.59, "K–Hf": 3.59}, "lowest_mixture_of_other_formulas": [{"formula": "K2PuO4", "space_group": "I4/mmm", "share_of_atoms": 0.7, "formation_energy_eV_per_atom": -2.475, "structure_is_from": "the Materials Project"}, {"formula": "HfO2", "space_group": "P2_1/c", "share_of_atoms": 0.3, "formation_energy_eV_per_atom": -3.802, "structure_is_from": "the Materials Project"}], "energy_above_that_mixture_meV_per_atom": 27}, "notes_on_the_results": {"notes": ["Through its 6 O, Pu shares corners with 6 Hf. Through its 6 O, Hf shares corners with 6 Pu. That count leaves out K.", "The formation energy is relative to bcc K, distorted δ-Pu (not its usual form, antiferromagnetic in r²SCAN, unlike the real metal), hcp Hf and O₂ molecules.", "In its magnetic order, a distortion strains the crystal by up to 0.5%, which is averaged out in the structure that is given.", "Its bands and formation energy have no values with spin–orbit coupling, since the further runs for that didn't find the crystal's gap again, even without the coupling. In r²SCAN their gaps are 0.50 eV with it and none without it, on their own k-mesh."]}, "run_times": {"relaxation_and_ground_state": ["The learned potential PET-OMat, first guess at the structure, which DFT may not use (10 atoms): 11 s on 4 vCPUs (AMD EPYC).", "r²SCAN single point, 14 runs: from 5 s (10 atoms, 5×5×5 k-mesh, light settings) to 61 s (10 atoms, 320 k-points, spin-polarised) on 4 vCPUs (Intel Xeon), summing to 6.5 min.", "r²SCAN single point, 4 runs (20 atoms, spin-polarised): from 17 s (64 k-points, light settings) to 41 s (196 k-points) on 16 vCPUs (Intel Xeon), summing to 1.8 min.", "r²SCAN relaxation, 3 runs (spin-polarised): from 13 s (10 atoms, 7×7×7 k-mesh, 4 steps) to 66 s (20 atoms, 64 k-points, 4 steps) on 16 vCPUs (Intel Xeon), summing to 1.8 min.", "r²SCAN single point with band energies, 2 runs (20 atoms, 196 k-points, spin-polarised): 78 s (bands at 16 k-points) and 92 s (bands at 69 k-points) on 16 vCPUs (Intel Xeon).", "r²SCAN single point with band energies (20 atoms, 49 k-points, bands at 9 k-points, spin-polarised): 1.8 min on 4 vCPUs (Intel Xeon).", "r²SCAN+SOC single point with band energies, 2 runs (20 atoms, 49 k-points): 5.7 min (bands at 9 k-points) and 10 min (with a search for the band edges over many further k-points) on 16 vCPUs (Intel Xeon).", "Together these used 6.6 vCPU-hours."]}}